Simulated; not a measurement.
{"formula": "Hf4ZrMo", "space_group": "C2/m", "property": "electric field gradients and quadrupole couplings", "method": {"name": "r²SCAN", "program": "dft", "known_error": "In our tests on 74 crystals, 83 quadrupole couplings of various elements lay typically 10% from the measured ones, and within 25% four times in five, though small ones can be far off."}, "notes": ["The gradients are for atoms at rest. Vzz is the tensor's principal value of largest size. A coupling is the size of eQVzz/h, for the isotope's tabulated quadrupole moment Q (Stone, IAEA, INDC(NDS)-0833, 2021). A site's number counts its element's sites in the structure's order.", "Spin–orbit coupling is left out, which can move the gradients at and beside Hf. In our tests it moved some heavy elements' by next to nothing, and Bi's in Bi₂Se₃ by over half."], "caution": "Some of these results are doubtful; see the notes after them.", "structure": {"cell": {"a": 10.956, "b": 3.388, "c": 7.371, "beta": 110.93}, "sites": [["Hf", "4i", 0.3332, 0, 0.1943], ["Hf", "4i", 0.3557, 0, 0.6399], ["Zr", "2a", 0, 0, 0], ["Mo", "2c", 0, 0, 0.5]], "relaxed_in": "r²SCAN", "starting_structure": "a calculated one from the Alexandria database"}, "values": {"sites": {"Hf1": {"Vzz_1e21_V_per_m2": -3.65, "asymmetry": 0.06, "Vzz_axis": "at 40° to its shortest bond (to Mo)", "isotope": "177Hf", "quadrupole_coupling_size_MHz": 297, "highest_NQR_line_MHz": 63.7}, "Hf2": {"Vzz_1e21_V_per_m2": 17.1, "asymmetry": 0.06, "Vzz_axis": "at 78° to its shortest bond (to Mo)", "isotope": "177Hf", "quadrupole_coupling_size_MHz": 1395, "highest_NQR_line_MHz": 299}, "Zr": {"Vzz_1e21_V_per_m2": -5.04, "asymmetry": 0.99, "isotope": "91Zr", "quadrupole_coupling_size_MHz": 21.4, "highest_NQR_line_MHz": 5.69}, "Mo": {"Vzz_1e21_V_per_m2": 5.17, "asymmetry": 0.69, "isotope": "95Mo", "quadrupole_coupling_size_MHz": 2.75, "highest_NQR_line_MHz": 0.766}}}, "ground_state": {"method": "r²SCAN", "program": "dft", "energy_above_hull_meV_per_atom": 66, "magnetic_order": "none"}, "notes_on_the_results": {"notes": ["At Zr and Mo, a coarser mesh of k-points may change the gradient by up to a quarter, or by 0.04 × 10²¹ V/m² where it is small.", "Where the asymmetry is near 1, Vzz's sign and axis say little."]}, "run_times": {"this_property": ["r²SCAN single point with electric field gradients, 2 runs (6 atoms): 27 s (1,617 k-points) and 35 s (3,159 k-points) on 16 vCPUs (AMD EPYC)."]}}